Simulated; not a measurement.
{"formula": "Ti3Ru4In", "space_group": "R-3m", "property": "Mössbauer parameters", "of": {"nucleus": "99Ru"}, "method": {"name": "r²SCAN", "program": "dft", "known_error": "In our tests its isomer shifts missed 11 measured ones by 0.06 mm/s on average, of a range of 1.9."}, "notes": ["The parameters are for atoms at rest. Velocities are for the γ ray of 89.4 keV. The coupling is eQVzz, for the excited level's tabulated quadrupole moment Q of +231 mb (Stone, IAEA, INDC(NDS)-0833, 2021). A site's number counts its element's sites in the structure's order.", "The isomer shift is against Ru metal, from the density at the nucleus by a straight line that is fitted to the measured shifts of 11 sites. Four of those are complex ions, which we calculated in salts of our own choice. We haven't compared this nucleus's calculated couplings with measured ones.", "Spin–orbit coupling is left out, which can move the gradients at and beside In. In our tests it moved some heavy elements' by next to nothing, and Bi's in Bi₂Se₃ by over half."], "values": {"sites": {"Ru1": {"isomer_shift_mm_per_s": -0.27, "quadrupole_coupling_mm_per_s": 0.37, "Vzz_1e21_V_per_m2": 4.76, "asymmetry": 0, "Vzz_axis": "along c (towards a neighbouring Ti)"}, "Ru2": {"isomer_shift_mm_per_s": -0.12, "quadrupole_coupling_mm_per_s": 0.02, "Vzz_1e21_V_per_m2": 0.27, "asymmetry": 0, "Vzz_axis": "along c (along its bonds to In and Ti)"}}, "mean_isomer_shift_mm_per_s": -0.19}, "structure": {"cell": {"a": 4.389, "c": 21.412}, "sites": [["Ti", "3a", 0, 0, 0], ["Ti", "6c", 0, 0, 0.2486], ["Ru", "6c", 0, 0, 0.119], ["Ru", "6c", 0, 0, 0.3715], ["In", "3b", 0, 0, 0.5]], "relaxed_in": "r²SCAN", "starting_structure": "a guess, made by putting other elements into another crystal's structure, and relaxing or resizing it with learned potentials"}, "ground_state": {"method": "r²SCAN", "program": "dft", "energy_above_hull_meV_per_atom": 9, "magnetic_order": "none"}, "notes_on_the_results": {"notes": ["By Löwdin's projections, Ru1's d orbitals hold 7.53 electrons, and dxy + dx²−y² − (dxz + dyz)/2 − dz² is +0.06, with z along the axis of Vzz; Ru2's d orbitals hold 7.43 electrons, and dxy + dx²−y² − (dxz + dyz)/2 − dz² is −0.01, with z along the axis of Vzz. These counts move charge from anions to cations, so they compare only between sites with like neighbours, and to about 0.03 electron. A positive imbalance makes Vzz more positive, but uneven p orbitals, which aren't counted, often outweigh it."]}, "run_times": {"this_property": ["r²SCAN single point with electric field gradients, 2 runs (8 atoms): 10 s (1,728 k-points) and 15 s (4,000 k-points) on 16 vCPUs (AMD EPYC).", "r²SCAN single point (8 atoms, 864 k-points): 30 s on 4 vCPUs (AMD EPYC).", "Together these used 8.7 vCPU-minutes."]}}